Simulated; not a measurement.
{"formula": "CaPtBi", "space_group": "P6_3mc", "property": "plasma frequency and Fermi velocity", "method": {"name": "r²SCAN", "program": "The DFT code and BoltzTraP2 26.3.1", "known_error": "In our tests on 28 metals, its plasma frequencies missed the measured ones by 13% in the median and were mostly too high, most of all in the magnets Fe and FeSn, at 1.7 and 2.6 times the measured."}, "notes": ["BoltzTraP2 interpolated the bands from 4878 irreducible k-points. The sums over the Fermi surface are at 300 K, without spin–orbit coupling. The plasma frequency is Drude's, unscreened. All electrons are taken to have one mean free path λ, which isn't calculated. Correlations that make electrons heavier are left out."], "caution": "The crystal's structure or ground state is in some doubt; see the notes after the results.", "values": {"plasma_frequency_eV": 4.02, "rms_fermi_velocity_1e5_m_per_s": 4.63, "resistivity_times_mean_free_path_1e-16_ohm_m2": 15.6, "lowest_plasma_frequency_eV": 3.75, "highest_plasma_frequency_eV": 4.51, "resistivity_times_mean_free_path_along_best_axis_1e-16_ohm_m2": 12.9, "resistivity_times_mean_free_path_along_worst_axis_1e-16_ohm_m2": 17.5}, "structure": {"cell": {"a": 4.73, "c": 7.429}, "sites": [["Ca", "2a", 0, 0, 0], ["Pt", "2b", "1/3", "2/3", 0.1822], ["Bi", "2b", "1/3", "2/3", 0.7757]], "relaxed_in": "r²SCAN", "starting_structure": "a calculated one from the Alexandria database"}, "ground_state": {"method": "r²SCAN", "program": "dft", "energy_above_hull_meV_per_atom": 58, "magnetic_order": "none"}, "notes_on_the_results": {"notes": ["The plasma frequency is 3.75 eV in the ab plane and 4.51 along c, with a root mean square of 4.02. On their own k-mesh, these sums have 0.69 states per eV and atom at the Fermi level.", "The resistivity times λ is 17.5 × 10⁻¹⁶ Ω m² in the ab plane and 12.9 along c, with a harmonic mean of 15.6.", "The remaining notes are on the crystal's structure and ground state.", "The crystal lies 58 meV per atom above another structure of this formula, one built by analogy with a form of CaPdBi, in space group Pnma."]}, "run_times": {"this_property": ["r²SCAN single point with band energies, 2 runs (6 atoms, 486 k-points): 30 s (bands at 56 k-points) and 30 s (bands at 120 k-points) on 4 vCPUs (Intel Xeon).", "r²SCAN single point with band energies, 11 runs (6 atoms, 486 k-points): from 11 s (bands at 294 k-points) to 53 s (bands at 1,626 k-points) on 16 vCPUs (Intel Xeon), summing to 5.8 min.", "BoltzTraP2, band interpolation and Boltzmann transport, 5 runs (6 atoms, 5 bands): from 4 s (56 irreducible k-points) to 26 s (1,872 irreducible k-points) on 4 vCPUs (AMD EPYC), summing to 47 s.", "BoltzTraP2, band interpolation and Boltzmann transport (6 atoms, 5 bands, 4,878 irreducible k-points): 3.0 min on 32 vCPUs (AMD EPYC).", "Together these used 3.3 vCPU-hours."]}}